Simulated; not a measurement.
{"formula": "MnFeTi(PO4)3", "space_group": "R3c", "property": "magnetic ground state among collinear orders", "method": {"name": "r²SCAN+U (U = 1.7 eV on Mn, 2.5 eV on Fe and 1.4 eV on Ti)", "program": "dft", "known_error": "On oxides and halides with a U in our tests, it told rightly whether a magnet has a net moment or is an antiferromagnet in 158 of 184, missed measured ordered moments by 0.3 μB on average, and gave an order to 10 of 11 that really have none. Its competing phases and elements may have used one too. Put on one zero, their energies agreed within 0.13 meV per atom in nine of ten, but about one magnetic run in fifty ended in another state."}, "notes": ["The moments are spins alone, and a site's is that within a sphere whose radius is about 0.4 of its atom's shortest bond.", "A label such as O2 counts that element's sites, in the structure's order.", "In our tests on oxides, the gap in r²SCAN with a U missed measured ones by 0.5 eV on average, and was about as often too wide as too narrow."], "caution": "Some of these results are doubtful; see the notes after them.", "values": {"magnetic_order": "antiferromagnetic", "kind_of_order_is_decided_in_this_method": true, "net_moment_μB_per_formula_unit": 0.0, "site_moments_μB": {"Mn": [4.33, -4.33], "Fe": [4.01, -4.01], "O2": [0.08, -0.08], "O4": [0.03, -0.03]}, "list_of_orders": [{"order": "the ground state's order (spins opposed in all of the Fe–Mn pairs at 3.00 Å and none at 4.97 Å)", "energy_meV_per_magnetic_atom": -14.6}, {"order": "spins opposed in half of the Fe–Mn pairs at 3.00 Å and half at 4.97 Å", "energy_meV_per_magnetic_atom": -12.1}, {"order": "spins opposed in all of the Fe–Mn pairs at 3.00 Å and 1/3 at 4.97 Å", "energy_meV_per_magnetic_atom": -9.8}, {"order": "spins opposed in none of the Fe–Mn pairs at 3.00 Å and all at 4.97 Å", "energy_meV_per_magnetic_atom": -9.5}, {"order": "Fe opposed to Mn (spins opposed in all of the Fe–Mn pairs at 3.00 Å and all at 4.97 Å)", "energy_meV_per_magnetic_atom": -6.8}, {"order": "parallel spins", "energy_meV_per_magnetic_atom": 0}]}, "structure": {"cell": {"a": 8.572, "c": 20.961}, "sites": [["Mn", "6a", 0, 0, -0.0001], ["Fe", "6a", 0, 0, 0.1431], ["Ti", "6a", 0, 0, 0.3526], ["P", "18b", -0.0013, 0.2929, 0.2468], ["O", "18b", 0.0213, 0.1834, 0.9196], ["O", "18b", 0.1413, 0.4674, 0.8539], ["O", "18b", 0.1454, 0.4766, 0.9737], ["O", "18b", 0.1658, 0.4809, 0.2429]], "relaxed_in": "r²SCAN+U (U = 1.7 eV on Mn, 2.5 eV on Fe and 1.4 eV on Ti)", "starting_structure": "a calculated one from the Materials Project"}, "ground_state": {"method": "r²SCAN+U", "program": "dft", "energy_above_hull_meV_per_atom": 0}, "notes_on_the_results": {"notes": ["By their coarse meshes of k-points, the list's energies can be several meV off.", "Spins are opposed in all of the Fe–Mn pairs at 3.00 Å. The spins form alternating (001) layers, 3.5 Å apart.", "This is the lowest state found from ten collinear starts. The list's distances and energies, per Mn or Fe atom, are from rougher runs with fewer k-points, on the structure relaxed from parallel spins. With the full k-points, and relaxed only where that promised a gain, this state lies 14.6 meV per Mn or Fe atom below parallel spins. Relaxing this order promised next to no gain, so its structure is the one to which the parallel start relaxed. The list leaves out further states, from −8.6 up."]}}